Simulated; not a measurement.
{"series": "Capture at the levels of Ag_Ti in rutile TiO₂", "what_changes": "the charge", "about": "These values are gathered from the members' own records, and the series may have further members that aren't given here. A pair of members is compared in the methods that have both. The methods disagree on it if two put it in opposite orders, each by more than any stated margin, and it's otherwise too close to tell if one is within that margin. Signs are counted likewise. A percentage is null where the mean size is within the margin. Agreement between methods doesn't show that they're right.", "quantities": [{"quantity": "the level above the valence band, in eV", "methods_and_checks": ["DFT, in supercells of 120 to 224 sites, with the screened hybrid HSE06, r²SCAN with 1/ε∞ of exact exchange (DD-r²SCAN), the middle-range hybrid HISS and plain r²SCAN. Each has its own band edges and its own curves, along the line between the two charges' minima. A small v is a vacancy. HSE06's levels passed their lab check, missing 55 measured ones, mostly in Si, Ge and GaN, by 0.13 eV on average (10% of the gap), while HISS's and r²SCAN's failed it. HSE06's differences within a host missed by 0.14 eV, nearly their own mean size, its only three in oxides were about 0.4 eV too shallow, and no gate oxide or silicon nitride was checked."], "members": [{"member": "(+1/0)", "note": "Its own record has further notes. The search for starts, in HSE06 or r²SCAN, met a state well under its own lowest Ag_Ti(+1), at this charge or another, in which the host had rearranged further or another defect had formed. That state wasn't taken as a start.", "HSE06": 0.68, "DD-r²SCAN": 0.73, "HISS": 0.95, "r²SCAN": 0.24}, {"member": "(-1/-2)", "note": "Its own record has further notes.", "HSE06": 1.16, "DD-r²SCAN": 1.2, "HISS": 1.48, "r²SCAN": 0.68}, {"member": "(-2/-3)", "note": "Its own record has further notes.", "HSE06": 1.81, "DD-r²SCAN": 1.87, "HISS": 2.41, "r²SCAN": 1.15}], "agreement": {"margin": 0.03, "all methods": {"on_each_member's_sign": {"disagree": 0}, "on_each_pair's_order": {"disagree": 0}}, "DD-r²SCAN against HSE06": {"on_each_member's_sign": {"disagree": 0}, "on_each_pair's_order": {"disagree": 0}, "mean_difference": 0.05, "mean_absolute_difference_as_percent_of_the_mean_size": 4.1, "mean_absolute_difference_in_changes_between_members_as_percent_of_their_mean_size": 1.8}, "HISS against HSE06": {"on_each_member's_sign": {"disagree": 0}, "on_each_pair's_order": {"disagree": 0}, "mean_difference": 0.397, "mean_absolute_difference_as_percent_of_the_mean_size": 32.6, "mean_absolute_difference_in_changes_between_members_as_percent_of_their_mean_size": 29.2}, "r²SCAN against HSE06": {"on_each_member's_sign": {"disagree": 0}, "on_each_pair's_order": {"disagree": 0}, "mean_difference": -0.527, "mean_absolute_difference_as_percent_of_the_mean_size": 43.3, "mean_absolute_difference_in_changes_between_members_as_percent_of_their_mean_size": 19.5}}}, {"quantity": "the mean of the two charges' relaxation energies, in eV", "methods_and_checks": ["DFT, in supercells of 120 to 224 sites, with the screened hybrid HSE06, r²SCAN with 1/ε∞ of exact exchange (DD-r²SCAN), the middle-range hybrid HISS and plain r²SCAN. Each has its own band edges and its own curves, along the line between the two charges' minima. A small v is a vacancy. These missed their lab check: 20 in HSE06, mostly in GaN, were too large by 0.17 eV on average (53% of their mean), as an offset and not a factor, though changes within a host were good to 28%."], "members": [{"member": "(+1/0)", "note": "Its own record has further notes.", "HSE06": 0.86, "DD-r²SCAN": 0.82, "r²SCAN": 0.66}, {"member": "(-1/-2)", "note": "Its own record has further notes.", "HSE06": 1.07, "DD-r²SCAN": 1.01, "HISS": 1.24, "r²SCAN": 0.82}, {"member": "(-2/-3)", "note": "Its own record has further notes.", "HSE06": 0.82, "DD-r²SCAN": 0.77, "HISS": 0.94, "r²SCAN": 0.64}]}, {"quantity": "the classical barrier to capturing an electron, in eV, where the level is in the gap and the curves give one under 2.5", "methods_and_checks": ["DFT, in supercells of 120 to 224 sites, with the screened hybrid HSE06, r²SCAN with 1/ε∞ of exact exchange (DD-r²SCAN), the middle-range hybrid HISS and plain r²SCAN. Each has its own band edges and its own curves, along the line between the two charges' minima. A small v is a vacancy. These missed their lab check: half of 16 in HSE06 were 0.12 to 2.3 eV where the measured activation energy is under 0.09, so a high one doesn't show that the real capture is slow."], "members": [{"member": "(+1/0)", "note": "Its own record has further notes. HSE06's, DD-r²SCAN's, HISS's and r²SCAN's rest on an extended curve."}, {"member": "(-1/-2)", "note": "Its own record has further notes. DD-r²SCAN's rests on an extended curve.", "HSE06": 0.31, "DD-r²SCAN": 0.37, "HISS": 0.4, "r²SCAN": 0.12}, {"member": "(-2/-3)", "note": "Its own record has further notes.", "HSE06": 0.21, "DD-r²SCAN": 0.25, "HISS": 0.19, "r²SCAN": 0.08}]}, {"quantity": "the classical barrier to capturing a hole, in eV, where the level is in the gap and the curves give one under 2.5", "methods_and_checks": ["DFT, in supercells of 120 to 224 sites, with the screened hybrid HSE06, r²SCAN with 1/ε∞ of exact exchange (DD-r²SCAN), the middle-range hybrid HISS and plain r²SCAN. Each has its own band edges and its own curves, along the line between the two charges' minima. A small v is a vacancy. These missed their lab check: half of 16 in HSE06 were 0.12 to 2.3 eV where the measured activation energy is under 0.09, so a high one doesn't show that the real capture is slow."], "members": [{"member": "(+1/0)", "note": "Its own record has further notes.", "HSE06": 0.01, "DD-r²SCAN": 0.0, "HISS": 0.0, "r²SCAN": 0.07}, {"member": "(-1/-2)", "note": "Its own record has further notes.", "HSE06": 0.01, "DD-r²SCAN": 0.03, "HISS": 0.05, "r²SCAN": 0.0}, {"member": "(-2/-3)", "note": "Its own record has further notes. HSE06's, DD-r²SCAN's, HISS's and r²SCAN's rest on an extended curve."}]}]}